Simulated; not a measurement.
{"formula": "ZnB2C8N8", "space_group": "P-3m1", "property": "relaxed structure and formation energy", "method": {"name": "r²SCAN+rVV10", "program": "dft", "known_error": "On layered crystals in our tests, it missed measured formation enthalpies by 0.08 eV per atom and volumes by 1.9% on average. Its competing phases and elements may have used any of our builds. Put on one zero, their energies agreed within 0.13 meV per atom in nine of ten, but about one magnetic run in fifty ended in another state."}, "notes": ["A learned potential took the relaxation's first steps, and DFT finished it. No distortion of lower symmetry was looked for, except any that an order of spins or orbitals brings, so the crystal may be unstable against one.", "The hull is built from a list of measured and predicted phases of these elements, in the same method. Most of those were relaxed by a learned potential and then loosely by DFT, which in a few left the potential's cell as it was.", "A label such as C1 counts that element's sites, in the structure's order.", "Our list of phases has no other structure of this formula, so none was compared.", "The gap in r²SCAN+rVV10 is typically 20 to 30% too narrow, by our tests."], "values": {"formation_energy_eV_per_atom": 0.215, "energy_above_hull_meV_per_atom": 556, "cohesive_energy_eV_per_atom": 5.8, "band_gap_eV": 5.86, "gap_is_direct": false, "least_direct_gap_eV": 5.91, "density_g_per_cm3": 1.73, "volume_Å3_per_atom": 14.92, "magnetic_order": "none", "dimensions_of_bonding": 2, "is_polar": false, "nearest_neighbours_Å": {"C–N": 1.15, "B–C": 1.58, "Zn–N": 2.11}, "neighbours": {"Zn": "6 N at 2.11 Å [ZnN₆ octahedron]", "B": "4 C at 1.58 Å", "C1": "1 N at 1.15 Å and 1 B at 1.58 Å (N–C–B 180°)", "C2": "1 N at 1.15 Å and 1 B at 1.58 Å (N–C–B 180°)", "N1": "1 C at 1.15 Å", "N2": "1 C at 1.15 Å and 1 Zn at 2.11 Å (C–N–Zn 165°)"}, "lowest_mixture_of_other_formulas": [{"formula": "C", "share_of_atoms": 0.368}, {"formula": "N2", "space_group": "P4_2/mnm", "share_of_atoms": 0.21, "formation_energy_eV_per_atom": -0.047, "structure_is_from": "the Materials Project"}, {"formula": "BN", "space_group": "P6_3/mmc", "share_of_atoms": 0.21, "formation_energy_eV_per_atom": -1.409, "structure_is_from": "the Materials Project"}, {"formula": "ZnCN2", "space_group": "I-42d", "share_of_atoms": 0.21, "formation_energy_eV_per_atom": -0.166, "structure_is_from": "the Materials Project"}], "energy_above_that_mixture_meV_per_atom": 556}, "structure": {"cell": {"a": 7.463, "c": 5.876}, "sites": [["Zn", "1a", 0, 0, 0], ["B", "2d", "1/3", "2/3", 0.3631], ["C", "2d", "1/3", "2/3", 0.6319], ["C", "6i", 0.2181, 0.7819, 0.2711], ["N", "2d", "1/3", "2/3", 0.828], ["N", "6i", 0.1347, 0.8653, 0.2042]], "relaxed_in": "r²SCAN+rVV10", "before_relaxation": {"source": "a calculated one from the Materials Project", "space_group": "P-3m1", "cell": {"a": 7.576, "c": 6.108}, "sites": [["Zn", "1a", 0, 0, 0], ["B", "2d", "1/3", "2/3", 0.3509], ["C", "2d", "1/3", "2/3", 0.6103], ["C", "6i", 0.2194, 0.7806, 0.262], ["N", "2d", "1/3", "2/3", 0.8011], ["N", "6i", 0.1363, 0.8637, 0.1969]]}}, "notes_on_the_results": {"notes": ["The strongest bonds, judged by their lengths, form layers, and the shortest contact between those is C–N at 3.00 Å.", "The formation energy is relative to hcp Zn, α-rhombohedral B, graphite and N₂ molecules.", "No moments survive from a start with parallel spins.", "The band gap is indirect, from M to Γ. The least direct gap lies at Γ."]}, "run_times": {"relaxation_and_ground_state": ["r²SCAN+rVV10 single point (19 atoms, 36 k-points, spin-polarised): 11 s on 4 vCPUs (Intel Xeon Platinum 8488C).", "r²SCAN+rVV10 relaxation (19 atoms, 36 k-points, 8 steps): 10 s on 4 vCPUs (AMD EPYC 9R45).", "r²SCAN+rVV10 relaxation (19 atoms, 175 k-points, 2 steps): 6 s on 16 vCPUs (AMD EPYC).", "r²SCAN+rVV10 single point with band energies (19 atoms, 36 k-points, bands at 55 k-points): 10 s on 16 vCPUs (AMD EPYC).", "r²SCAN+rVV10 single point with band energies (19 atoms, 36 k-points, bands at 21 k-points): 7 s on 4 vCPUs (AMD EPYC).", "Together these used 6.1 vCPU-minutes."]}}